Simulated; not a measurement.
{"title": "Selective deposition: HfCl₄ [hafnium tetrachloride] on a layer of the inhibitor AcOH [acetic acid] on amorphous SiO₂ with 4.1 OH per nm²", "layer": {"each_molecule_binds_by": "AcOH + OH* → C₂H₃O₂* + H₂O", "molecules_in_the_full_cell": 5, "molecules_per_nm2": 3.4, "note": "The layer is taken as given here, whether or not it would form and last at a process's temperature."}, "notation": "A star marks what is bound to the surface, and an inhibitor's group is written as its formula in square brackets.", "series": [{"series": "Selective deposition: HfCl₄ [hafnium tetrachloride] on a layer of AcOH [acetic acid] on each surface", "what_changes": "the surface"}, {"series": "Selective deposition: each precursor on a layer of AcOH [acetic acid] on amorphous SiO₂ with 4.1 OH per nm²", "what_changes": "the precursor"}, {"series": "Selective deposition: HfCl₄ [hafnium tetrachloride] on a layer of each inhibitor on amorphous SiO₂ with 4.1 OH per nm²", "what_changes": "the inhibitor"}], "method": {"slab": "The slab was cut from a glass that the learned potential PET-MAD-S 1.6 quenched from the melt, and that r²SCAN+rVV10 relaxed to zero stress. Its lower part is held, and the cut bonds there are capped with H or OH. That potential chose which silanols to condense, and annealed the top, and r²SCAN+rVV10 then chose among several forms. Learned potentials proposed the layer's packing. For this record DFT relaxed all but the 34 held atoms of the slab's 126 (Si₂₉C₁₀H₂₂O₆₅), in a periodic cell of 12.05 by 12.04 Å at 91° (1.45 nm²) that is 27.5 Å high. Those atoms and that height are the full layer's.", "dft": "Plane-wave PAW DFT, with a cutoff of 540 eV (around which the plane waves fade out), the Γ point alone, Gaussian smearing of 0.01 eV and a dipole correction. Each gas is one molecule in a box, at the same cutoff. Structures were converged on r²SCAN+rVV10's own forces, to 0.05 eV/Å, or at worst 0.1, unless a doubt says otherwise, by our optimiser, in which a learned potential only chooses the next point. Each energy is then a single point with a search for lower electronic states, magnetic ones included. The values in HSE06-D3(BJ), optB88-vdW, rev-vdW-DF2 and ωB97M-V are such single points on r²SCAN+rVV10's structures, and not those methods' own minima or saddles.", "search": "The structures were proposed by the potential PET-MAD (PET-MAD-S 1.6, learned from r²SCAN without spin), with D3(BJ) added. For binding, the whole precursor was dropped on the layer from up to 32 starts, and the lowest were briefly annealed with the layer. A reaction's own start counts as bound too, unless the potential's way in to it has a hump that would hinder it. A lower start behind such a hump is noted, or listed as a reaction if it binds by over 1.8 eV. Each search's energies count from the lowest, in DFT, of a few forms of the layer alone, among them any lower one that it had itself made. These reactions were searched, unless a note says otherwise: the sort that is fastest on the clean face and up to two others, at the roomiest places that the layer leaves, and the likeliest of a few sorts of attack on the inhibitor. For each, the precursor was lowered into the layer from up to 32 starts, held with its bonds half made, and annealed. The lowest structures were climbed to saddles, or scanned along those bonds. Where the top was low, the precursor was also drawn back out by stages, to look for a higher point on its way in. DFT then converged the best path's top and its products, but didn't follow the path between them. A saddle has a negative curvature in DFT along the reacting bonds, and may have soft unstable motions besides. Where none was reached, the top is a structure that springs held, without the springs' energy, which can lie above or below the true saddle. Where the way in has a top too, the values are for the one whose free energy at 500 K is estimated to be higher, and each rate takes whichever is higher by its own method and temperature. A second learned potential also annealed some of the best structures, and its structure is used where DFT found that clearly lower. A lower pose or path, or another reaction altogether, may exist.", "states": "All of these are r²SCAN+rVV10's, unless a key names another method. An atom's number is its place in the cell, and a bonded neighbour is any atom within about 1.3 times the sum of the covalent radii, which at a saddle can be a mere contact. Energies count from the surface before the step, with any arriving gas far away. A slab's gap and edges are those of the whole thin slab at its k-points, surface states and underside included, so they aren't the material's own. The dipole is the whole cell's, and is positive where its positive end is on top. The room above a site is the mean distance to the inhibitors' nearest heavy atom from points 1.5, 3 and 4.5 Å above it, each counted up to 6 Å. Positions are those of the precursor and the atoms that hold it, with the vacuum along +z.", "rates": "Rates are by transition-state theory, from each named method's energies on r²SCAN+rVV10's structures, with a value for each temperature. The spread is the range of the methods' logarithms. rev-vdW-DF2 and optB88-vdW are close kin, so their agreement shows little. Gases are ideal, with their translation, rigid rotation, symmetry number and spin. Calculated vibrations are r²SCAN+rVV10's harmonic ones, of the whole molecule and of the surface's light atoms that it engages. A small imaginary one counts as real, and any under 50 cm⁻¹ is raised to that. Vibrations from the clean face are r²SCAN+rVV10's harmonic ones for the same sort of state without the inhibitor, so they leave out any entropy that crowding takes. Estimated vibrations come from a rule of ours, which turns a gas's rigid motions into soft vibrations and is fitted to calculated ones, so their prefactors are only typical ones. On 919 calculated states, most of them outside that fit, it misses the free energy's thermal part by 12% on average (about 13-fold in a rate at 280 °C), and by far more with bulky ligands, so it's shifted to match a like calculated state where there is one. Every site is taken to cover 0.2 nm², to match the calculated one, to ignore its neighbours and to trap each molecule that strikes it while it's empty. Desorption follows from that by detailed balance. “At once” marks a constant over kT/h, about 10¹³ s⁻¹, where this theory fails and no spread is given. A reaction's rate is how fast an unreacted site is converted for good, if that were its only reaction. A product can fall back until its by-product leaves, or until a further step uses it up, which is assumed to take a second. Only the time that a site spends unreacted is counted, so a rate can exceed that step's. The rate includes the wait for a molecule, so it can't exceed the collisions, and methods that all reach that limit may still differ on the barrier. Tunnelling, other conformers and a weakly bound molecule's free gliding are left out, so the spread isn't the whole error. These are single steps on an ideal face, and not rates of growth."}, "known_errors": ["This method's transition states missed our check against measurements: r²SCAN+rVV10 put 18 of 19, mostly of small molecules on silicon and metals, lower against the gas than experiments do, and was off by 0.38 eV on average (76% of their mean size, or 3.7 decades in a rate at 250 °C), and rev-vdW-DF2 by 0.30 eV (59%). A second check judged r²SCAN+rVV10's mean errors by pass marks that we fixed beforehand. Its measurements are mostly of small molecules, and its desorptions mostly of weakly bound ones, near 200 K. The 55 free-energy barriers to desorption from metals were 22% off, mostly too high, which passes, but is no better than guessing one value for all (rev-vdW-DF2 was 30% off, mostly too low, and misses). Without Au and Ag r²SCAN+rVV10's error is 32%, which would miss. The 31 on bare oxides and graphite were 18% off, which passes (rev-vdW-DF2 was 29% off, and misses). The 20 prefactors of desorption were 1.5 decades off, mostly too high, which only just passes, but is no better than guessing one value for all. The 16 free-energy barriers to a first reaction on metals were 26% off, mostly too low, which misses (rev-vdW-DF2 was 26% off, mostly too low, and misses). The 14 free-energy barriers to a layer's decomposition on metals were 51% off, mostly too high, which misses, and is no better than guessing one value for all (rev-vdW-DF2 was 50% off, and misses). The worst was four times too high, in a perfect layer that left its fragments no free site, and 3 more layers gave no value. The 10 chances that a precursor reacts at a collision were 4.2 decades off, too high in 8, which misses, and is no better than guessing one value for all (rev-vdW-DF2 was 4.0 decades off, too high in 8, and misses). About half of those references are our estimates from the dose that saturates a face, whereas the calculation is for its best site. The 12 chances that H₂ or CH₄ reacts at a collision with a metal were 1.6 decades off, too high in 12, which passes (rev-vdW-DF2 was 1.0 decades off, too high in 10, and passes). The 43 full layers' densities were 27% off, which misses. On metals the outcome was right for 42 of 43 molecules that react on heating, and 18 of 27 that leave whole, which misses. Another 5 of its slowest cases hadn't ended. No rate was checked for a precursor of Mo, Ru or Hf, on a native oxide, or for any precursor on a layer.", "The layer is one packing in a small periodic cell, on an ideal slab, and a missing molecule repeats in every cell. A real layer has a range of gaps, and boundaries and dirt, and can spread aside to make room. A co-reactant can also change it, as by hydrolysing a silane's remaining ligands. So these numbers don't say whether a real film grows. No barrier in a layer has been checked against a measurement.", "Forty cases on layers were searched again, from another seed and with twice the effort. In r²SCAN+rVV10, 76 bound states moved by 0.06 eV on average (5% of the binding), and three were lower by 0.2 to 0.9 eV. 126 reactions' tops moved by 0.15 eV (13% of their mean distance from the gas's level): 12 were lower by 0.2 to 1.3 eV, and 14 higher by 0.2 to 1.0. So the fastest rate at 250 °C moved over a hundredfold on 17 of 75 faces. Both searches share their potentials and their rules for sites, and can miss the same path.", "Outside the rates, energies are electronic ones, extrapolated to no smearing, with no zero-point, thermal or entropy terms and no spin–orbit coupling. They hold for this slab and coverage, and the slab's size wasn't varied for this case.", "These are calculated steps on ideal slabs, and no forecast of whether or where a film grows, even where the methods agree. A rule that we built on such steps called 22 of 50 published cases of selective deposition rightly (44%), where always saying “no selectivity” gets 25.", "The SiO₂ slab isn't in its lowest form. The values here count from the slab as it was prepared, unless they say otherwise."], "doubts": ["This is one patch of 1.5 nm² of one glass, whose sites differ from each other and from other patches'. It has strained small rings, and hollows about 5 Å deep."], "on_the_full_layer": {"the_layer_alone": {"room_above_the_roomiest_site_Å": 3.6, "gap_eV": {"r²SCAN+rVV10": 5.3, "HSE06-D3(BJ)": 6.63}, "band_edges_from_the_vacuum_eV": {"r²SCAN+rVV10": {"highest_filled": -6.75, "lowest_empty": -1.45}, "HSE06-D3(BJ)": {"highest_filled": -7.69, "lowest_empty": -1.06}}, "dipole_e_Å": -0.03}, "binding": {"value": {"quantity": "adsorption energy of the whole precursor, which is negative where it binds", "eV": {"r²SCAN+rVV10": -1.36, "HSE06-D3(BJ)": -1.37, "optB88-vdW": -1.37, "rev-vdW-DF2": -1.12, "ωB97M-V": -1.45}, "agreement": "The slab's 5 methods with dispersion agree on the sign, and span 0.33 eV, or 24% of r²SCAN+rVV10's value."}, "held_by": "bonding of its Hf to an inhibitor's O", "shortest_distances_Å": {"its Hf to an inhibitor's O": 2.26}, "height_of_its_Hf_above_the_undisturbed_layer's_highest_heavy_atom_Å": -0.5, "bader_charge_of_the_bound_molecule_e": -0.06}, "reactions": [{"sort": "exchange of its Cl with the face's O–H", "equation": "O–H* + HfCl₄ → O–HfCl₃* + HCl", "outcome": "DFT converged a saddle, which in the learned potential leads from the whole precursor to the products. On the way in between the inhibitors, the potential found no hump that lay above both its own top of the reaction and a level 1.1 eV under the gas.", "values": [{"quantity": "energy of the saddle, from the layer and the gas apart", "eV": {"r²SCAN+rVV10": -0.18, "HSE06-D3(BJ)": -0.08, "optB88-vdW": -0.19, "rev-vdW-DF2": 0.06, "ωB97M-V": -0.24}, "agreement": "The slab's 5 methods with dispersion disagree on the sign, and span 0.30 eV, or 167% of r²SCAN+rVV10's value."}, {"quantity": "barrier, from the bound precursor to the saddle", "eV": {"r²SCAN+rVV10": 1.18, "HSE06-D3(BJ)": 1.29, "optB88-vdW": 1.17, "rev-vdW-DF2": 1.18, "ωB97M-V": 1.21}, "agreement": "The slab's 5 methods with dispersion span 0.12 eV, or 10% of r²SCAN+rVV10's value."}, {"quantity": "that top less the same reaction's on the clean face, each from its own reactants apart, in its own cell and at its own best site, which needn't be the same one", "eV": {"r²SCAN+rVV10": 0.55, "HSE06-D3(BJ)": 0.65, "optB88-vdW": 0.5, "rev-vdW-DF2": 0.53, "ωB97M-V": 0.47}, "agreement": "The slab's 5 methods with dispersion agree on the sign, and span 0.18 eV, or 33% of r²SCAN+rVV10's value."}, {"quantity": "reaction energy with its last product in the gas, from the layer and the gas apart", "eV": {"r²SCAN+rVV10": -0.24, "HSE06-D3(BJ)": -0.29, "optB88-vdW": -0.3, "rev-vdW-DF2": -0.1, "ωB97M-V": -0.39}, "agreement": "The slab's 5 methods with dispersion agree on the sign, and span 0.29 eV, or 121% of r²SCAN+rVV10's value."}], "states": [{"state": "the reaction's top", "energy_eV": -0.18, "lengths_Å": {"H91–Cl129": 1.38, "Hf127–O90": 2.15, "O90–H91": 1.53, "Hf127–Cl129": 2.72}, "height_of_its_Hf_above_the_undisturbed_layer's_highest_heavy_atom_Å": -0.4, "bonded_neighbours_Å": {"O90": "Si72 1.61, Hf127 2.15", "H91": "Cl129 1.38", "Hf127": "O90 2.15, O109 2.19, Cl128 2.34, Cl130 2.34, Cl131 2.37, Cl129 2.72", "Cl129": "H91 1.38, Hf127 2.72"}, "bader_charges_e": {"O90": -1.51, "H91": 0.46, "Hf127": 2.55, "Cl129": -0.47}, "gap_eV": {"r²SCAN+rVV10": 4.38, "HSE06-D3(BJ)": 5.65}, "dipole_e_Å": -0.8}, {"state": "the surface without what leaves", "energy_eV": -0.24, "lengths_Å": {"Hf127–O90": 1.96}, "height_of_its_Hf_above_the_undisturbed_layer's_highest_heavy_atom_Å": -0.7, "bonded_neighbours_Å": {"O90": "Si72 1.60, Hf127 1.96", "Hf127": "O90 1.96, O109 2.23, Cl130 2.34, Cl128 2.36, Cl131 2.38"}, "bader_charges_e": {"O90": -1.49, "Hf127": 2.55}, "gap_eV": {"r²SCAN+rVV10": 4.45, "HSE06-D3(BJ)": 5.67}, "dipole_e_Å": -0.78}], "positions_Å": {"the reaction's top": "Si72 8.23 6.30 14.78; O90 8.39 5.20 15.96; H91 9.37 4.09 16.33; O109 6.51 4.07 17.73; Hf127 8.21 5.40 18.09; Cl128 6.64 7.10 18.48; Cl129 9.83 3.34 17.39; Cl130 8.38 4.46 20.22; Cl131 10.08 6.85 18.17"}, "notes_on_the_results": {"doubts": ["In DFT its products didn't keep the equation's bonds while they lay together on the surface, so only their energy apart is given."]}}, {"sort": "an attack at the O that anchors the inhibitor, with a ligand going to the face's Si", "equation": "[C₂H₃O₂]* + HfCl₄ → Cl* + [C₂H₃O₂]HfCl₃"}], "rates": {"celsius": [150, 250, 350], "gas_pressure_Pa": 10, "log10_collisions_with_a_site_per_second": [4.2, 4.1, 4.1], "the_whole_molecule": {"vibrations": "estimated", "entropy_of_adsorption_J_per_mol_K_at_250_C_and_1_bar": -189, "desorption": {"log10_prefactor_per_second_at_250_C": 17.8, "arrhenius_activation_energy_eV_at_250_C": {"r²SCAN+rVV10": 1.36, "rev-vdW-DF2": 1.11, "optB88-vdW": 1.36, "HSE06-D3(BJ)": 1.37, "ωB97M-V": 1.44}, "log10_rate_constant_per_second": {"r²SCAN+rVV10": [1.6, 4.7, 6.8], "rev-vdW-DF2": [4.5, 7.1, 8.8], "optB88-vdW": [1.6, 4.7, 6.8], "HSE06-D3(BJ)": [1.5, 4.6, 6.7], "ωB97M-V": [0.6, 3.9, 6.1], "spread": [3.9, 3.2, 2.7]}}, "log10_share_of_sites_taken_if_it_did_not_react": {"r²SCAN+rVV10": [0.0, -0.7, -2.7], "rev-vdW-DF2": [-0.5, -2.9, -4.7], "optB88-vdW": [0.0, -0.7, -2.7], "HSE06-D3(BJ)": [0.0, -0.6, -2.7], "ωB97M-V": [0.0, -0.2, -2.1], "spread": [0.5, 2.7, 2.6]}}, "reactions": [{"equation": "O–H* + HfCl₄ → O–HfCl₃* + HCl", "vibrations": "calculated and from the clean face and estimated", "over_its_transition_state_from_the_bound_molecule": {"log10_prefactor_per_second_at_250_C": 13.1, "arrhenius_activation_energy_eV_at_250_C": {"r²SCAN+rVV10": 1.18, "rev-vdW-DF2": 1.17, "optB88-vdW": 1.17, "HSE06-D3(BJ)": 1.28, "ωB97M-V": 1.2}, "log10_rate_constant_per_second": {"r²SCAN+rVV10": [-0.9, 1.8, 3.6], "rev-vdW-DF2": [-0.9, 1.8, 3.6], "optB88-vdW": [-0.8, 1.9, 3.7], "HSE06-D3(BJ)": [-2.1, 0.8, 2.8], "ωB97M-V": [-1.1, 1.6, 3.4], "spread": [1.3, 1.1, 0.9]}}, "log10_chance_that_a_colliding_molecule_reacts_before_it_leaves": {"r²SCAN+rVV10": [-2.5, -2.9, -3.2], "rev-vdW-DF2": [-5.4, -5.3, -5.1], "optB88-vdW": [-2.3, -2.8, -3.1], "HSE06-D3(BJ)": [-3.6, -3.8, -4.0], "ωB97M-V": [-1.8, -2.3, -2.7], "spread": [3.6, 3.0, 2.4]}, "log10_rate_per_site_per_second_if_it_were_the_only_reaction": {"r²SCAN+rVV10": [-0.9, 1.1, 0.9], "rev-vdW-DF2": [-1.4, -1.1, -1.1], "optB88-vdW": [-0.8, 1.2, 1.0], "HSE06-D3(BJ)": [-2.1, 0.1, 0.1], "ωB97M-V": [-1.1, 1.4, 1.4], "spread": [1.3, 2.5, 2.5]}}, {"equation": "[C₂H₃O₂]* + HfCl₄ → Cl* + [C₂H₃O₂]HfCl₃, where the inhibitor's group is in square brackets", "vibrations": "estimated", "over_its_transition_state_from_the_bound_molecule": {"log10_prefactor_per_second_at_250_C": 13.1, "log10_rate_constant_per_second": {"r²SCAN+rVV10": [-1.7, 1.1, 3.1], "rev-vdW-DF2": [-1.5, 1.3, 3.2], "optB88-vdW": [-2.5, 0.5, 2.5], "HSE06-D3(BJ)": [-3.2, -0.1, 2.0], "ωB97M-V": [-1.2, 1.5, 3.4], "spread": [2.0, 1.6, 1.4]}}, "log10_rate_per_site_per_second_if_it_were_the_only_reaction": {"r²SCAN+rVV10": [-1.7, 0.4, 0.3], "rev-vdW-DF2": [-2.0, -1.7, -1.5], "optB88-vdW": [-2.5, -0.2, -0.2], "HSE06-D3(BJ)": [-3.2, -0.7, -0.6], "ωB97M-V": [-1.3, 1.3, 1.3], "spread": [1.9, 3.0, 2.8]}}]}}, "on_the_layer_with_one_molecule_missing": {"the_layer_alone": {"room_above_the_roomiest_site_Å": 5.2, "gap_eV": {"r²SCAN+rVV10": 5.16, "HSE06-D3(BJ)": 6.57}, "band_edges_from_the_vacuum_eV": {"r²SCAN+rVV10": {"highest_filled": -7.01, "lowest_empty": -1.85}, "HSE06-D3(BJ)": {"highest_filled": -7.95, "lowest_empty": -1.38}}, "dipole_e_Å": -0.27}, "binding": {"value": {"quantity": "adsorption energy of the whole precursor, which is negative where it binds", "eV": {"r²SCAN+rVV10": -1.27, "HSE06-D3(BJ)": -1.24, "optB88-vdW": -1.25, "rev-vdW-DF2": -1.01, "ωB97M-V": -1.35}, "agreement": "The slab's 5 methods with dispersion agree on the sign, and span 0.34 eV, or 27% of r²SCAN+rVV10's value."}, "held_by": "bonding of its Hf to an inhibitor's O", "shortest_distances_Å": {"its Hf to an inhibitor's O": 2.29}, "height_of_its_Hf_above_the_undisturbed_layer's_highest_heavy_atom_Å": -0.5, "bader_charge_of_the_bound_molecule_e": -0.04}, "reactions": [{"sort": "exchange of its Cl with the face's O–H", "equation": "O–H* + HfCl₄ → O–HfCl₃* + HCl"}, {"sort": "an attack at the O that anchors the inhibitor, with a ligand going to the face's Si", "equation": "[C₂H₃O₂]* + HfCl₄ → Cl* + [C₂H₃O₂]HfCl₃", "outcome": "DFT converged a saddle, which in the learned potential leads from the whole precursor to the products. On the way in between the inhibitors, the potential found no hump that lay above both its own top of the reaction and a level 1.1 eV under the gas.", "values": [{"quantity": "energy of the saddle, from the layer and the gas apart", "eV": {"r²SCAN+rVV10": 0.18, "HSE06-D3(BJ)": 0.24, "optB88-vdW": 0.12, "rev-vdW-DF2": 0.37, "ωB97M-V": 0.05}, "agreement": "The slab's 5 methods with dispersion agree on the sign, and span 0.32 eV, or 178% of r²SCAN+rVV10's value."}, {"quantity": "barrier, from the bound precursor to the saddle", "eV": {"r²SCAN+rVV10": 1.45, "HSE06-D3(BJ)": 1.48, "optB88-vdW": 1.37, "rev-vdW-DF2": 1.37, "ωB97M-V": 1.4}, "agreement": "The slab's 5 methods with dispersion span 0.11 eV, or 8% of r²SCAN+rVV10's value."}, {"quantity": "reaction energy with all the products on the surface, from the layer and the gas apart", "eV": {"r²SCAN+rVV10": -0.86, "HSE06-D3(BJ)": -0.89, "optB88-vdW": -0.9, "rev-vdW-DF2": -0.66, "ωB97M-V": -0.92}, "agreement": "The slab's 5 methods with dispersion agree on the sign, and span 0.26 eV, or 30% of r²SCAN+rVV10's value."}, {"quantity": "reaction energy with its last product in the gas, from the layer and the gas apart", "eV": {"r²SCAN+rVV10": 0.06, "HSE06-D3(BJ)": 0.1, "optB88-vdW": 0.2, "rev-vdW-DF2": 0.1, "ωB97M-V": 0.09}, "agreement": "The slab's 5 methods with dispersion agree on the sign, and span 0.14 eV, about a value near zero."}], "states": [{"state": "the reaction's top", "energy_eV": 0.18, "lengths_Å": {"Hf122–O96": 2.48, "Cl123–Si72": 2.49, "Hf122–Cl123": 2.51, "O96–Si72": 1.83}, "height_of_its_Hf_above_the_undisturbed_layer's_highest_heavy_atom_Å": -1.2, "bonded_neighbours_Å": {"Si72": "O60 1.62, O92 1.63, O70 1.66, O96 1.83, Cl123 2.49", "O96": "C95 1.33, Si72 1.83, Hf122 2.48", "Hf122": "O97 2.17, O96 2.48, Cl126 2.31, Cl125 2.35, Cl124 2.35, Cl123 2.51, C95 2.73", "Cl123": "Si72 2.49, Hf122 2.51"}, "bader_charges_e": {"Si72": 3.29, "O96": -1.39, "Hf122": 2.49, "Cl123": -0.67}, "gap_eV": {"r²SCAN+rVV10": 3.92, "HSE06-D3(BJ)": 5.23}, "dipole_e_Å": -0.54}, {"state": "the products on the surface", "energy_eV": -0.86, "lengths_Å": {"Hf122–O96": 2.14, "Cl123–Si72": 2.04, "Hf122–Cl123": 3.68, "O96–Si72": 4.93}, "height_of_its_Hf_above_the_undisturbed_layer's_highest_heavy_atom_Å": -0.7, "bonded_neighbours_Å": {"Si72": "O92 1.61, O60 1.61, O70 1.63, Cl123 2.04", "O96": "C95 1.28, Hf122 2.14", "Hf122": "O97 2.13, O96 2.14, Cl124 2.31, Cl126 2.33, Cl125 2.34, C95 2.52", "Cl123": "Si72 2.04"}, "bader_charges_e": {"Si72": 3.29, "O96": -1.25, "Hf122": 2.51, "Cl123": -0.79}, "gap_eV": {"r²SCAN+rVV10": 4.62, "HSE06-D3(BJ)": 5.93}, "dipole_e_Å": -0.55}, {"state": "the surface without what leaves", "energy_eV": 0.06, "lengths_Å": {"Cl123–Si72": 2.04}, "bonded_neighbours_Å": {"Si72": "O60 1.61, O92 1.61, O70 1.63, Cl123 2.04", "Cl123": "Si72 2.04"}, "bader_charges_e": {"Si72": 3.29, "Cl123": -0.79}, "gap_eV": {"r²SCAN+rVV10": 5.1, "HSE06-D3(BJ)": 6.49}, "dipole_e_Å": 0.04}]}], "rates": {"celsius": [150, 250, 350], "gas_pressure_Pa": 10, "log10_collisions_with_a_site_per_second": [4.2, 4.1, 4.1], "the_whole_molecule": {"vibrations": "estimated", "entropy_of_adsorption_J_per_mol_K_at_250_C_and_1_bar": -188, "desorption": {"log10_prefactor_per_second_at_250_C": 17.7, "arrhenius_activation_energy_eV_at_250_C": {"r²SCAN+rVV10": 1.26, "rev-vdW-DF2": 1.0, "optB88-vdW": 1.24, "HSE06-D3(BJ)": 1.24, "ωB97M-V": 1.34}, "log10_rate_constant_per_second": {"r²SCAN+rVV10": [2.7, 5.5, 7.5], "rev-vdW-DF2": [5.7, 8.0, 9.6], "optB88-vdW": [2.9, 5.7, 7.6], "HSE06-D3(BJ)": [3.0, 5.8, 7.7], "ωB97M-V": [1.7, 4.8, 6.8], "spread": [4.0, 3.2, 2.8]}}, "log10_share_of_sites_taken_if_it_did_not_react": {"r²SCAN+rVV10": [0.0, -1.4, -3.4], "rev-vdW-DF2": [-1.6, -3.9, -5.5], "optB88-vdW": [0.0, -1.6, -3.6], "HSE06-D3(BJ)": [0.0, -1.7, -3.6], "ωB97M-V": [0.0, -0.8, -2.8], "spread": [1.6, 3.1, 2.7]}}, "reactions": [{"equation": "O–H* + HfCl₄ → O–HfCl₃* + HCl"}, {"equation": "[C₂H₃O₂]* + HfCl₄ → Cl* + [C₂H₃O₂]HfCl₃, where the inhibitor's group is in square brackets", "vibrations": "estimated", "over_its_transition_state_from_the_bound_molecule": {"log10_prefactor_per_second_at_250_C": 13.1, "log10_rate_constant_per_second": {"r²SCAN+rVV10": [-4.7, -1.3, 1.0], "rev-vdW-DF2": [-3.8, -0.6, 1.6], "optB88-vdW": [-3.7, -0.5, 1.7], "HSE06-D3(BJ)": [-5.1, -1.6, 0.8], "ωB97M-V": [-4.1, -0.8, 1.4], "spread": [1.4, 1.1, 0.9]}}, "log10_rate_per_site_per_second_if_it_were_the_only_reaction": {"r²SCAN+rVV10": [-4.7, -2.8, -2.4], "rev-vdW-DF2": [-5.4, -4.5, -3.9], "optB88-vdW": [-3.8, -2.1, -1.9], "HSE06-D3(BJ)": [-5.1, -3.3, -2.9], "ωB97M-V": [-4.1, -1.6, -1.3], "spread": [1.6, 2.9, 2.6]}}]}}, "run_times": ["annealing of the layer with the learned potential PET-MAD and D3(BJ), 2 runs (121 to 126 atoms): 353 to 488 s each on 16 vCPUs (AMD EPYC).", "search for the precursor's poses on the layer with the learned potential PET-MAD and D3(BJ), 2 runs (126 to 131 atoms): 627 to 731 s each on 16 vCPUs (AMD EPYC).", "search for the precursor's reaction in the layer with the learned potential PET-MAD and D3(BJ), 4 runs (126 to 131 atoms): 1,947 to 3,217 s each on 16 vCPUs (AMD EPYC, Intel Xeon).", "r²SCAN+rVV10 relaxation of a molecule in the DFT code, with the learned potential PET-MAD choosing the steps, 5 runs (2 to 11 atoms): 15 to 212 s each on 8 vCPUs (AMD EPYC).", "r²SCAN+rVV10 single point of a molecule in the DFT code, with a search for lower electronic states, 5 runs (2 to 11 atoms): 16 to 105 s each on 8 vCPUs (AMD EPYC, Intel Xeon).", "r²SCAN+rVV10 relaxation, with the learned potential PET-MAD choosing the steps, 21 runs (115 to 131 atoms): 30 to 144 s each on 16 vCPUs (AMD EPYC).", "anneals by molecular dynamics, and relaxations with a learned potential, and not DFT, 6 runs (126 to 131 atoms): 33 to 181 s each on one shared H100.", "r²SCAN+rVV10 single point, with a search for lower electronic states, 15 runs (115 to 131 atoms): 59 to 141 s each on 16 vCPUs (AMD EPYC).", "r²SCAN+rVV10 search for a saddle in the DFT code, with the learned potential PET-MAD choosing the steps, 5 runs (126 to 131 atoms): 91 to 119 s each on 16 vCPUs (AMD EPYC).", "search for a free molecule's chelates with the learned potential PET-MAD and D3(BJ), 2 runs (11 atoms): 49 to 55 s each on 8 vCPUs (AMD EPYC).", "rev-vdW-DF2 single point, with a search for lower electronic states, 2 runs (121 to 126 atoms): 42 to 51 s each on 16 vCPUs (AMD EPYC).", "optB88-vdW single point, with a search for lower electronic states, 2 runs (121 to 126 atoms): 52 to 56 s each on 16 vCPUs (AMD EPYC).", "HSE06-D3(BJ) single point, with a search for lower electronic states (126 atoms): 15 s on one H100.", "ωB97M-V single point, with a search for lower electronic states (126 atoms): 27 s on one H100.", "rev-vdW-DF2 single point of a molecule in the DFT code, with a search for lower electronic states, 4 runs (2 to 11 atoms): 15 to 53 s each on 8 vCPUs (AMD EPYC, Intel Xeon).", "optB88-vdW single point of a molecule in the DFT code, with a search for lower electronic states, 4 runs (2 to 11 atoms): 11 to 51 s each on 8 vCPUs (AMD EPYC, Intel Xeon).", "HSE06-D3(BJ) single point of a molecule in the DFT code, with a search for lower electronic states, 2 runs (2 to 5 atoms): 14 to 31 s each on 8 vCPUs (AMD EPYC).", "ωB97M-V single point of a molecule in the DFT code, with a search for lower electronic states, 2 runs (2 to 5 atoms): 35 to 54 s each on 8 vCPUs (AMD EPYC).", "HSE06-D3(BJ) single point of a molecule in the DFT code, with a search for lower electronic states, 2 runs (11 atoms): 9 to 10 s each on one H100.", "ωB97M-V single point of a molecule in the DFT code, with a search for lower electronic states, 2 runs (11 atoms): 17 to 18 s each on one H200.", "rev-vdW-DF2 single points on 6 structures in the DFT code, with a search for lower electronic states (131 atoms): 321 s on 16 vCPUs (AMD EPYC).", "optB88-vdW single points on 6 structures in the DFT code, with a search for lower electronic states (131 atoms): 377 s on 16 vCPUs (AMD EPYC).", "HSE06-D3(BJ) single points on 6 structures in the DFT code, with a search for lower electronic states (131 atoms): 83 s on one H100.", "ωB97M-V single points on 6 structures in the DFT code, with a search for lower electronic states (131 atoms): 178 s on one H100.", "r²SCAN+rVV10 force constants by finite differences in the DFT code, 6 runs (121 to 131 atoms): 257 to 916 s each on 16 vCPUs (AMD EPYC).", "r²SCAN+rVV10 force constants by finite differences in the DFT code (5 atoms): 127 s on 8 vCPUs (AMD EPYC).", "HSE06-D3(BJ) single point, with a search for lower electronic states (121 atoms): 15 s on one H200.", "ωB97M-V single point, with a search for lower electronic states (121 atoms): 27 s on one H200.", "rev-vdW-DF2 single points on 7 structures in the DFT code, with a search for lower electronic states (126 atoms): 374 s on 16 vCPUs (AMD EPYC).", "optB88-vdW single points on 7 structures in the DFT code, with a search for lower electronic states (126 atoms): 462 s on 16 vCPUs (AMD EPYC).", "HSE06-D3(BJ) single points on 7 structures in the DFT code, with a search for lower electronic states (126 atoms): 90 s on one H200.", "ωB97M-V single points on 7 structures in the DFT code, with a search for lower electronic states (126 atoms): 236 s on one H100."]}